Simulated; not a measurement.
{"formula": "TaNbAu2", "space_group": "Pmma", "property": "Bader charges", "method": {"name": "r²SCAN, with Bader's analysis of the density", "program": "our DFT code", "known_error": "In our tests on over 100 crystals, our DFT code's and VASP's mean charges of an element differed by 0.01 e in the median, and by about 0.3 e at most, in perchlorates, where our DFT code's match a calculation with all the electrons."}, "notes": ["A Bader charge is not an oxidation state: in a salt it's usually smaller, and in an alloy it also counts how the atoms share the space.", "Our own script averages the atoms' charges, and gives any maximum of the density on a bond between two like atoms of a non-metal or metalloid to those atoms.", "Electrons between the atoms, as in an electride, count as an atom's unless the density has a maximum there.", "The values leave out spin–orbit coupling."], "structure": {"cell": {"a": 3.792, "b": 4.278, "c": 8.705}, "sites": [["Ta", "2e", 0.25, 0, 0.1282], ["Nb", "2f", 0.25, 0.5, 0.8708], ["Au", "2e", 0.25, 0, 0.6305], ["Au", "2f", 0.25, 0.5, 0.3714]], "relaxed_in": "r²SCAN", "starting_structure": "a calculated one from the Alexandria database"}, "values": {"mean_charges_e": {"Ta": 0.48, "Nb": 0.59, "Au": -0.53}, "mean_basin_volumes_Å3": {"Ta": 16.9, "Nb": 15.7, "Au": 19.0}}, "ground_state": {"method": "r²SCAN", "program": "our DFT code", "energy_above_hull_meV_per_atom": 50, "magnetic_order": "none"}, "run_times": {"this_property": ["Our DFT code, r²SCAN single point with Bader charges (8 atoms, 648 k-points): 70 s on 4 vCPUs (Intel Xeon)."]}}